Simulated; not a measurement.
{"formula": "Na2MnSn2S6", "space_group": "C2/m", "property": "orbital make-up of the electronic states", "method": {"name": "r²SCAN, with Löwdin's projections of the states", "program": "our DFT code", "known_error": "In our tests on 61 crystals, our DFT code and VASP agreed within 0.05 eV on a centre and 1 point on a share nine times in ten, but another choice of orbitals often changes a share by 10 to 60% of itself, and typically moves a centre by 0.1 eV, or by 0.3 for an early metal's d and 0.7 for a metal's p."}, "notes": ["Our DFT code projects the states on free atoms' orbitals, made orthogonal by Löwdin's method, and our own script averages over energy, so counts and shares are approximate.", "A shell's centre is the mean energy of the middle 80% of its filled states, over all its element's atoms, and its marks are the means around their 10% and 90% points. Its count includes its share of the bonds, so a formally empty shell has one too.", "Energies are from the valence-band top, and states are counted down to −12 eV, or −17 for Sn 5s, Sn 5p and S 3p. A shell may have gaps between its marks, so its centre is a mean and needn't be a level. Weight in a distant band can pull a mark far out, and the centre too.", "The shares of the highest filled and the lowest empty state are means over any states that are degenerate with them. Those within 0.3 eV can differ, since a flatter band nearby can outweigh that state.", "The rest of the states lies in shells that aren't named, such as most elements' outer s, or in no orbital, as between the atoms. Most metals' empty p shells aren't projected on, so their neighbours' counts and shares take in part of that weight.", "These states are calculated without spin–orbit coupling, which would split Sn 5p.", "The remaining notes are on the crystal's structure and ground state.", "r²SCAN can choose the wrong magnetic order, or give one to a crystal that really has none."], "caution": "The crystal's structure or ground state is in some doubt; see the notes after the results.", "structure": {"cell": {"a": 6.448, "b": 11.168, "c": 7.104, "beta": 107.74}, "sites": [["Na", "4g", 0, 0.1646, 0], ["Mn", "2c", 0, 0, 0.5], ["Sn", "4h", 0, 0.332, 0.5], ["S", "4i", 0.2668, 0, 0.2925], ["S", "8j", 0.2395, 0.171, 0.7141]], "relaxed_in": "r²SCAN", "starting_structure": "a calculated one from the Alexandria database"}, "values": {"filled_shells": {"Mn 3d": {"electrons_per_atom": 5.3, "centre_eV": -2.63, "lower_mark_eV": -3.9, "upper_mark_eV": -0.7}, "Sn 5s": {"electrons_per_atom": 1.2, "centre_eV": -8.44, "lower_mark_eV": -14.1, "upper_mark_eV": -6.2}, "Sn 5p": {"electrons_per_atom": 2.0, "centre_eV": null, "lower_mark_eV": null, "upper_mark_eV": -2.8}, "S 3p": {"electrons_per_atom": 4.8, "centre_eV": -2.75, "lower_mark_eV": -5.3, "upper_mark_eV": -1.2}}, "shares_within_0.3_eV_of_the_valence_band_top_percent": {"S 3p": 64, "Mn 3d": 31, "Sn 5p": 1, "the rest": 4}, "shares_within_0.3_eV_of_the_conduction_band_bottom_percent": {"S 3p": 43, "Sn 5s": 34, "Mn 3d": 10, "Sn 5p": 1, "the rest": 12}, "shares_of_the_highest_filled_state_percent": {"S 3p": 66, "Mn 3d": 30, "the rest": 3}, "shares_of_the_lowest_empty_state_percent": {"S 3p": 42, "Sn 5s": 34, "Mn 3d": 10, "the rest": 13}}, "ground_state": {"method": "r²SCAN", "program": "our DFT code", "energy_above_hull_meV_per_atom": 0, "magnetic_order": "antiferromagnetic"}, "notes_on_the_results": {"notes": ["Part of Sn 5p lies far down, among the s bands, which pull its lower mark down to −13.2 eV, and can pull its centre too, which comes out at −6.66 eV, so neither is given as a value.", "The remaining notes are on the crystal's structure and ground state.", "Without a U, the gap in r²SCAN of a compound with moments on an open d shell can be several times too narrow."]}, "run_times": {"this_property": ["Our DFT code, r²SCAN single point with density of states (22 atoms, 75 k-points, 432-point k-mesh for the density of states, spin-polarised): 2.3 min on 16 vCPUs (Intel Xeon)."]}}